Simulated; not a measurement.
{"fragment": "Al(CH3)3", "formula": "AlC3H9", "covered_by": "Br*, 10 in the cell, or 7.3 a nm²", "face": "γ-TiAl(110)", "about": "Part of a network of reactions for the thermal atomic layer deposition of TiAl on itself. The slab was cut from the crystal at rev-vdW-DF2's lattice (a = 2.808, c = 4.064 Å), and is 8.4 Å thick, with its lowest 57% of atoms held and Al outermost. Its indices are those of the usual four-atom cell, whose a is √2 times that one. In rev-vdW-DF2 it had the lowest surface energy, by only 1 to 3%, of 8 endings of 5 low-index faces that aren't polar, each in its smallest cell, at chemical potentials midway between those of the film's equilibria with its two neighbouring solids. In rev-vdW-DF2's tests of this slab with Cl, CO and an adatom, a finer k-mesh than the energies' moved an energy of adsorption by up to 0.02 eV (1.3%), a wider cell (where the site was the same) by 0.02 eV (1.4%), and more held layers by 0.09 eV (6.0%), where the percentages are of those energies' mean size. The film is taken to be this form of the crystal, though it may grow in another, or be amorphous. The clean slab has no moment in rev-vdW-DF2, but r²SCAN+rVV10 has a magnetic state that is 5 meV an atom lower, which isn't used.", "method": "Plane-wave PAW DFT in our DFT code. rev-vdW-DF2 made the structures and vibrations, from starts that learned potentials proposed, and r²SCAN+rVV10, optB88-vdW and RPBE are single points on those structures. optB88-vdW is close kin to rev-vdW-DF2, so their agreement shows little. RPBE has no dispersion, so it binds large fragments too weakly, to the slab and to each other. A star marks what is adsorbed. Energies are electronic, with no zero-point energy unless they say so. PET-MAD ran with D3 dispersion. The slab is Al48Ti36, with its lowest 48 atoms held, in a cell of 1.37 nm² by 30 Å, with a dipole correction. Its k-mesh is 2×2 shifted for structures and 3×3 for energies, which are extrapolated from a Gaussian smearing of 0.2 eV. Each energy had a search for lower electronic states. rev-vdW-DF2's also tested for a magnet, and the other methods have spin only where it found one. In a bond or a structure the slab's atoms are marked (s) and the layer's (l), and z is from the slab's highest atom under the layer alone. Atoms count as bonded within 1.22 times the sum of their covalent radii plus 0.1 Å, and hollows of different stacking aren't told apart. Wavenumbers are with the slab held still, so by the reduced mass the stretch of a bond to one of its atoms is too low, by up to about half where that atom is much the lighter. The layer is held still too, so the stretch of a heavy atom's bond to one of its light atoms can be several times too low. The layer's copies are spectators, and whatever the equation names is added to them. Every structure has that same count, which stay whole on the slab but are arranged anew, and its energy is taken against the layer alone, as its own search arranged it, which needn't be the lowest way. What is added can squeeze the spectators into the rest of a small cell, which can cost more than on a wide face at this coverage. Only a metal atom that is added, bare or in a complex, may bond to spectators, and not if one of its ligands is their like. Any other bond to one counts as another species, and so as another step. Whether such a layer would form, or last at a process's temperature, isn't tested here.", "the_layer_alone_in_rev-vdW-DF2": {"copies_by_their_bonds": {"Br to 2 Al": 4, "Br to 1 Al": 3, "Br to 1 Al and 2 Ti": 2, "Br to 1 Al and 1 Ti": 1}, "it_rebuilds_the_face": "It moves atoms of the slab by up to about 1.3 Å."}, "known_errors": ["Against 9 binding energies of H, O and small molecules on Ru, Rh and Ir, derived from measurements, the mean absolute error was 0.33 eV (29% of the mean size) in rev-vdW-DF2, 0.49 (43%) in r²SCAN+rVV10, 0.33 (29%) in optB88-vdW and 0.29 (25%) in RPBE. In rev-vdW-DF2, all of them were too strong. RPBE's error is mostly that of NH₃ and two alkanes, which it binds too weakly or not at all. In rev-vdW-DF2, 7 differences between them of over 0.2 eV (0.61 on average) were 25% off, and 100% had the right sign. So rev-vdW-DF2 missed our pass mark (0.2 eV and 25%, with differences under 50% off and 85% right in sign). Trends between faces are barely tested. No measured case had a halogen, a precursor or a large ligand, or was on Mo or a compound.", "In all 26 whole reactions that were checked against tabulated enthalpies (of metal halides, carbonyls and RuO₄), all four methods put the way from the gaseous precursor to the film too far uphill, by a mean 1.6 to 1.9 eV a molecule (47% to 57% of the mean size). Their spread doesn't show this error, and how it's shared among the steps is unknown.", "That check is of clean faces. Among spectators only two values were checked, water's binding among O on Ru and CO's barrier to burning among O on Rh (with 0.44 of a layer, against the measured 0.5), and the mean absolute error was 0.18 eV (20% of the mean size) in rev-vdW-DF2, 0.33 (37%) in r²SCAN+rVV10, 0.18 (21%) in optB88-vdW and 0.27 (30%) in RPBE. These are too few for a pass.", "A lower arrangement may exist. A fragment that is no step's reactant has seldom had such a start.", "Of 161 random states and tops on covered faces, a search twice as long from another seed found one lower by over 0.1 eV for 29 (18%), by 1.12 eV at most, and only a higher one for 25. It found one for 1 of the 2 that had none.", "In 14 random cases with no spin in the narrower cells, VASP's r²SCAN+rVV10 gave the saddles' heights over their two ends within 0.008 eV of this program's on average (1.0% of their mean size), and 0.04 eV at worst."], "search": "The learned potential PET-MAD relaxed 112 starts, and then 96 changes to the lowest. The starts brought the free molecule down onto the layer or into a hole in it, or took its poses from the clean face, so a lower form may lie behind a barrier. Some were set aside, as one of the slab's atoms left its site (25 starts); it broke up (9 starts). Another learned potential relaxed the lowest again. DFT relaxed 6 of the proposed structures.", "reaction": "Al(CH3)3(g) → Al(CH3)3*", "its_energy_eV": {"covered": {"rev-vdW-DF2": -1.07, "r²SCAN+rVV10": -1.19, "optB88-vdW": -1.21, "RPBE": -0.1, "range": "1.11 eV, 124% of their mean size (0.14 eV without RPBE)", "signs": "agree"}}, "in_rev-vdW-DF2": {"bonded": "C to 1 Al; Al to a spectator's Br", "bonds_to_the_slab_Å": {"C2–Al(s)": [2.05]}, "own_bonds_Å": {"Al1–C2": 2.33, "Al1–C6": 1.95, "Al1–C10": 1.95}, "bader_charge_e": 0.04, "bader_charges_e": {"Al1": 2.24, "C2": -0.86, "C6": -0.74, "C10": -0.73}, "work_function_eV": {"the_layer_alone": 5.24, "with_it": 4.89}, "to_the_nearest_spectators_Å": ["Al1–Br(l) 2.50", "H4–Br(l) 2.90", "H5–Br(l) 2.93"], "structure_Å": "Al1 0.00 0.00 3.68; C2 1.27 1.07 2.04; H3 2.00 1.46 2.76; H4 1.29 -0.03 1.93; H5 0.28 1.56 2.12; C6 -1.12 1.35 4.54; H7 -0.50 2.14 4.99; H8 -1.71 0.89 5.34; H9 -1.82 1.83 3.84; C10 1.17 -1.27 4.60; H11 2.17 -0.84 4.78; H12 0.74 -1.51 5.58; H13 1.30 -2.21 4.05; Al(s) 1.68 1.57 0.10; Br(l) -1.45 -1.24 2.07; Br(l) 2.76 -2.48 1.44; Br(l) -1.15 4.10 1.89"}, "notes": ["So that value says nothing of the layer's effect, and isn't given."], "doubts": ["Some of these results are doubtful; see the notes after them."], "notes_on_the_results": {"doubts": ["Al(CH3)3*, with the layer, moves an atom of the slab by about 1.49 Å, so it doesn't simply lie on the face as that was cut.", "In rev-vdW-DF2 1 of 6 starts of Al(CH3)3* didn't stay as they were. The lowest of those moved an atom of the surface by 2.6 Å, 0.76 eV above the given state.", "On PET-MAD 13 of 112 starts of Al(CH3)3* broke up, so it may split where it reaches the slab, as most of those starts put it in a ready hole in the layer. Its state is only the lowest that stayed whole."]}, "run_times": ["a search for a fragment's layers with the learned potential PET-MAD (104 atoms): 5,865 s on 16 vCPUs (AMD EPYC).", "anneals by molecular dynamics, and relaxations with a learned potential, and not DFT (94 atoms): 144 s on one shared H100.", "relaxations with a learned potential, and not DFT, 2 runs (94 to 107 atoms): 2 s each on one shared H100.", "rev-vdW-DF2 relaxation of a slab in our DFT code, 11 runs (94 to 107 atoms): 99 to 1,129 s each on 16 vCPUs (AMD EPYC, Intel Xeon).", "rev-vdW-DF2 single point on a slab in our DFT code, with a search for lower electronic states, 7 runs (94 to 107 atoms): 20 to 1,251 s each on 16 vCPUs (AMD EPYC, Intel Xeon).", "a search for a fragment's poses with the learned potential PET-MAD (97 atoms): 925 s on 16 vCPUs (Intel Xeon).", "a search for a fragment's poses among spectators with the learned potential PET-MAD (107 atoms): 2,683 s on 16 vCPUs (Intel Xeon).", "r²SCAN+rVV10 single point on a slab in our DFT code, with a search for lower electronic states, 4 runs (94 to 107 atoms): 212 to 522 s each on 16 vCPUs (AMD EPYC, Intel Xeon).", "optB88-vdW single point on a slab in our DFT code, with a search for lower electronic states, 4 runs (94 to 107 atoms): 56 to 213 s each on 16 vCPUs (AMD EPYC, Intel Xeon).", "RPBE single point on a slab in our DFT code, with a search for lower electronic states, 4 runs (94 to 107 atoms): 42 to 100 s each on 16 vCPUs (AMD EPYC, Intel Xeon).", "rev-vdW-DF2 force constants of an adsorbate by finite differences in our DFT code, 3 runs (107 atoms): 506 to 660 s each on 16 vCPUs (AMD EPYC, Intel Xeon).", "rev-vdW-DF2 relaxation with a molecule's height held in our DFT code, with the learned potential PET-MAD choosing the steps, 2 runs (107 atoms): 120 to 334 s each on 16 vCPUs (AMD EPYC, Intel Xeon)."]}